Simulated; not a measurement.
{"formula": "SrGa3Cr9O19", "space_group": "P6_3/mmc", "property": "band gap", "method": {"name": "HSE06, without phonons or spin–orbit coupling", "program": "dft", "known_error": "In our tests on 44 magnetic insulators of 3d metals, HSE06 missed the measured gap, mostly an edge of absorption, by 0.7 eV on average, and was usually too wide."}, "notes": ["Whether the gap is direct is judged in the zone of the magnetic cell, which is twice as large as the crystal's primitive cell and folds its bands.", "Excitations within a partly filled d shell can absorb light far below this gap.", "The remaining notes are on the crystal's structure and ground state.", "r²SCAN+U can choose the wrong magnetic order, or give one to a crystal that really has none."], "caution": "The crystal's structure or ground state is in some doubt; see the notes after the results.", "values": {"band_gap_eV": 3.73, "gap_type": "direct", "least_direct_gap_eV": 3.73, "sizes_of_the_largest_moments_within_atomic_spheres_μB": {"Cr": 2.45}}, "structure": {"cell": {"a": 5.807, "c": 22.65}, "sites": [["Sr", "2c", "1/3", "2/3", 0.25], ["Ga", "2b", 0, 0, 0.25], ["Ga", "4f", "1/3", "2/3", 0.5277], ["Cr", "2a", 0, 0, 0], ["Cr", "4f", "1/3", "2/3", 0.6922], ["Cr", "12k", 0.1681, 0.3362, 0.1078], ["O", "4e", 0, 0, 0.1524], ["O", "4f", "1/3", "2/3", 0.0553], ["O", "6h", 0.8182, 0.6364, 0.25], ["O", "12k", 0.1571, 0.3142, 0.5527], ["O", "12k", 0.4937, 0.9874, 0.1513]], "relaxed_in": "r²SCAN+U (U = 1 eV on Cr)", "starting_structure": "a calculated one from the Materials Project"}, "ground_state": {"method": "r²SCAN+U", "program": "dft", "energy_above_hull_meV_per_atom": 0, "band_gap_eV": 2.31, "magnetic_order": "antiferromagnetic"}, "notes_on_the_results": {"notes": ["The remaining notes are on the crystal's structure and ground state.", "The crystal's relaxation began in space group P6_3mc with 64 atoms in the primitive cell, and ended within 0.03 Å of the higher symmetry of space group P6_3/mmc.", "In its magnetic order, a distortion shifts atoms by up to 0.02 Å, which is averaged out in the structure that is given."]}, "run_times": {"this_property": ["HSE06 single point with band energies (128 atoms, 6 k-points, bands at 2 k-points, spin-polarised): 8.8 min on 32 vCPUs (Intel Xeon)."]}}